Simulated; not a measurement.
{"formula": "LiInZrS4", "space_group": "Imma", "property": "orbital make-up of the electronic states", "method": {"name": "r²SCAN, with Löwdin's projections of the states", "program": "our DFT code", "known_error": "In our tests on 61 crystals, our DFT code and VASP agreed within 0.05 eV on a centre and 1 point on a share nine times in ten, but another choice of orbitals often changes a share by 10 to 60% of itself, and typically moves a centre by 0.1 eV, or by 0.3 for an early metal's d and 0.7 for a metal's p."}, "notes": ["Our DFT code projects the states on free atoms' orbitals, made orthogonal by Löwdin's method, and our own script averages over energy, so counts and shares are approximate.", "A shell's centre is the mean energy of the middle 80% of its filled states, over all its element's atoms, and its marks are the means around their 10% and 90% points. Its count includes its share of the bonds, so a formally empty shell has one too.", "Energies are from the valence-band top, and states are counted down to −17 eV. A shell may have gaps between its marks, so its centre is a mean and needn't be a level. Weight in a distant band can pull a mark far out, and the centre too.", "The shares of the highest filled and the lowest empty state are means over any states that are degenerate with them. Those within 0.3 eV can differ, since a flatter band nearby can outweigh that state.", "The rest of the states lies in shells that aren't named, such as most elements' outer s, or in no orbital, as between the atoms. Most metals' empty p shells aren't projected on, so their neighbours' counts and shares take in part of that weight.", "These states are calculated without spin–orbit coupling, which would split In 5p.", "The remaining notes are on the crystal's structure and ground state.", "The gap in r²SCAN is typically 20 to 30% too narrow, by our tests."], "values": {"filled_shells": {"In 5s": {"electrons_per_atom": 0.9, "centre_eV": -5.74, "lower_mark_eV": -12.3, "upper_mark_eV": -3.5}, "In 5p": {"electrons_per_atom": 1.5, "centre_eV": null, "lower_mark_eV": null, "upper_mark_eV": -1.5}, "Zr 4d": {"electrons_per_atom": 2.4, "centre_eV": null, "lower_mark_eV": null, "upper_mark_eV": -1.1}, "S 3p": {"electrons_per_atom": 4.8, "centre_eV": -1.81, "lower_mark_eV": -3.7, "upper_mark_eV": -0.4}}, "shares_within_0.3_eV_of_the_valence_band_top_percent": {"S 3p": 95, "Zr 4d": 2, "In 5p": 1, "the rest": 2}, "shares_within_0.3_eV_of_the_conduction_band_bottom_percent": {"Zr 4d": 59, "In 5s": 17, "S 3p": 15, "the rest": 8}, "shares_of_the_highest_filled_state_percent": {"S 3p": 98, "the rest": 2}, "shares_of_the_lowest_empty_state_percent": {"Zr 4d": 48, "In 5s": 28, "S 3p": 14, "the rest": 10}}, "structure": {"cell": {"a": 7.483, "b": 7.553, "c": 10.925}, "sites": [["Li", "4e", 0, 0.25, 0.6202], ["In", "4a", 0, 0, 0], ["Zr", "4c", 0.25, 0.25, 0.25], ["S", "8h", 0, 0.0161, 0.2498], ["S", "8i", 0.2371, 0.25, 0.0121]], "relaxed_in": "r²SCAN", "starting_structure": "a calculated one from the Alexandria database"}, "ground_state": {"method": "r²SCAN", "program": "our DFT code", "energy_above_hull_meV_per_atom": 26, "magnetic_order": "none"}, "notes_on_the_results": {"notes": ["Part of In 5p lies far down, among the s bands, which pull its lower mark down to −12.0 eV, and can pull its centre too, which comes out at −5.88 eV, so neither is given as a value.", "Part of Zr 4d lies far down, among the s bands, which pull its lower mark down to −9.9 eV, and can pull its centre too, which comes out at −3.06 eV, so neither is given as a value."]}, "run_times": {"this_property": ["Our DFT code, r²SCAN single point with density of states (14 atoms, 5×5×5 k-mesh, 10×10×10 k-mesh for the density of states): 29 s on 16 vCPUs (Intel Xeon)."]}}